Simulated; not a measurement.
{"formula": "Ag5Pb2O6", "space_group": "P-31m", "property": "electric field gradients and quadrupole couplings", "method": {"name": "r²SCAN", "program": "dft", "known_error": "In our tests on 74 crystals, 83 quadrupole couplings of various elements lay typically 10% from the measured ones, and within 25% four times in five, though small ones can be far off."}, "notes": ["The gradients are for atoms at rest. Vzz is the tensor's principal value of largest size. A coupling is the size of eQVzz/h, for the isotope's tabulated quadrupole moment Q (Stone, IAEA, INDC(NDS)-0833, 2021). A site's number counts its element's sites in the structure's order.", "Spin–orbit coupling is left out, which can move the gradients at and beside Pb. In our tests it moved some heavy elements' by next to nothing, and Bi's in Bi₂Se₃ by over half.", "We haven't compared a gradient at Pb with measurement, so the known error doesn't cover it."], "caution": "Some of these results are doubtful; see the notes after them.", "values": {"sites": {"Ag1": {"Vzz_1e21_V_per_m2": 12.8, "asymmetry": 0.0}, "Ag2": {"Vzz_1e21_V_per_m2": -17.8, "asymmetry": 0.05}, "Pb": {"Vzz_1e21_V_per_m2": 4.79, "asymmetry": 0.0}, "O": {"Vzz_1e21_V_per_m2": -5.05, "asymmetry": 0.03, "Vzz_axis": "at 57° to its shortest bond (to Ag)", "isotope": "17O", "quadrupole_coupling_size_MHz": 3.13, "highest_NQR_line_MHz": 0.938}}}, "structure": {"cell": {"a": 5.947, "c": 6.468}, "sites": [["Ag", "2e", 0, 0, 0.2251], ["Ag", "3f", 0.5, 0, 0], ["Pb", "2d", "1/3", "2/3", 0.5], ["O", "6k", 0.3783, 0, 0.3085]], "relaxed_in": "r²SCAN", "starting_structure": "a calculated one from the Materials Project"}, "ground_state": {"method": "r²SCAN", "program": "dft", "energy_above_hull_meV_per_atom": 0, "magnetic_order": "none"}, "notes_on_the_results": {"notes": ["Among the atoms of O, Vzz lies along 3 different directions.", "By Löwdin's projections, O's p orbital along the axis of Vzz holds 1.78 electrons, and the two across it 1.61 each on average. These counts move charge from anions to cations, so they compare only between sites with like neighbours, and to about 0.03 electron. In our tests an imbalance of under 0.2 electron followed the gradient poorly.", "At Ag1, Ag2 and Pb, a coarser mesh of k-points may change the gradient by up to a quarter, or by 0.04 × 10²¹ V/m² where it is small.", "The remaining notes are on the crystal's structure and ground state.", "The crystal's relaxation began in space group P31m with 13 atoms in the primitive cell, and ended within 0.03 Å of the higher symmetry of space group P-31m."]}, "run_times": {"this_property": ["r²SCAN single point with electric field gradients, 2 runs (13 atoms): 13 s (648 k-points) and 20 s (1,210 k-points) on 16 vCPUs (AMD EPYC).", "r²SCAN single point (13 atoms, 648 k-points): 18 s on 16 vCPUs (AMD EPYC).", "Together these used 14 vCPU-minutes."]}}